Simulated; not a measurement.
{"formula": "TiVZn6", "space_group": "P-6m2", "property": "magnetic ground state among collinear orders", "method": {"name": "r²SCAN", "program": "dft", "known_error": "On metals of V to Ni other than oxides and halides in our tests, it told rightly whether a magnet has a net moment or is an antiferromagnet in 82 of 96, made strong magnets' net moments 14% too large on average, and gave moments to 13 of 22 that have no magnetic order. Its competing phases and elements may have used any of our builds. Put on one zero, their energies agreed within 0.13 meV per atom in nine of ten, but about one magnetic run in fifty ended in another state."}, "notes": ["The moments are spins alone, and a site's is that within a sphere whose radius is about 0.4 of its atom's shortest bond.", "Plain r²SCAN's moments in the antiferromagnetic metals that we tested were about right where the measured ones are large, but 1 to 2 μB too high where those are about 2 μB or less. Plain r²SCAN also gives moments, small or large, to many metals that have no magnetic order."], "caution": "Some of these results are doubtful; see the notes after them.", "structure": {"cell": {"a": 5.527, "c": 4.309}, "sites": [["Ti", "1a", 0, 0, 0], ["V", "1d", "1/3", "2/3", 0.5], ["Zn", "3j", 0.5012, 0.4988, 0], ["Zn", "3k", 0.8312, 0.1688, 0.5]], "relaxed_in": "r²SCAN", "starting_structure": "a calculated one from the Alexandria database"}, "values": {"magnetic_order": "antiferromagnetic", "kind_of_order_is_decided_in_this_method": true, "net_moment_μB_per_formula_unit": 0.0, "site_moments_μB": {"Ti": [0.25, -0.25], "V": [2.07, -2.07]}, "list_of_orders": [{"order": "the ground state's order (spins opposed in none of the V–V pairs at 4.32 Å and 2/3 at 5.52 Å)", "energy_meV_per_magnetic_atom": -100}, {"order": "spins opposed in all of the V–V pairs at 4.32 Å and 2/3 at 5.52 Å", "energy_meV_per_magnetic_atom": -88}, {"order": "parallel spins", "energy_meV_per_magnetic_atom": 0}, {"order": "spins opposed in all of the V–V pairs at 4.32 Å and none at 5.52 Å", "energy_meV_per_magnetic_atom": 16.0}]}, "ground_state": {"method": "r²SCAN", "program": "dft", "energy_above_hull_meV_per_atom": 34}, "notes_on_the_results": {"notes": ["By their coarse meshes of k-points, the list's energies can be several meV off.", "Another structure of this formula, one from Alexandria in space group P4/mmm, lies 31 meV per atom below the crystal.", "Spins are parallel out to 4.31 Å, and opposed in 2/3 of the V–V pairs at 5.53 Å and in 2/3 at 7.01 Å. The spins form alternating (100) layers, 4.8 Å apart.", "This is the lowest state found from five collinear starts. The list's distances and energies, per V, are from rougher runs with fewer k-points, on the structure relaxed from parallel spins. With the two compared states relaxed and with the full k-points, this state lies 103 meV per V below parallel spins. The list leaves out the state without moments, which lies at +188.", "By our own fit to the orders' energies, the couplings compete. So a non-collinear order, which this search leaves out, is likely to be lower.", "In its magnetic order, a distortion shifts atoms by up to 0.01 Å, which is averaged out in the structure that is given."]}}